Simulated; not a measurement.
{"formula": "ZrFe4In", "space_group": "F-43m", "property": "optical response and colour of a metal", "method": {"name": "r²SCAN", "program": "dft", "known_error": "In our tests on 21 metals, its reflectance near 633 nm missed the measured one by 4 percentage points in the median, but by 19 to 28 in copper, TiN and AuAl₂, and in an earlier test by 38 in VN."}, "notes": ["The spectrum is that of independent particles, without local fields or spin–orbit coupling. The free electrons' damping isn't calculated, but taken as 0.1 eV. The transitions between bands are smeared by 0.1 eV, and their lifetimes, which would smooth peaks and dips, are left out.", "A reflectance is a flat surface's at normal incidence, and the colour is that of its mirror reflection in daylight. They and ε are means over polarisations. The film is free-standing and has that mean ε, and the sunlight is AM1.5G. The sphere is far smaller than the wavelength, and a value for a range is a mean over photon energy. The dip is the lowest clear local minimum from 390 to 750 nm, and its place is only rough.", "These are the figures of the magnetic order that is given, and can change much with that order. The plasma energy and colour can be far off if the moments are false.", "The lowest plasmon is taken as the first energy at which ε₁ rises through zero with an ε₂ under 2, or under 5 if that zero is sharp. The strongest peak of energy loss can lie far higher. Over 8 eV ε₁ often grazes zero, so the plasmon can be many eV wide, and another zero could have counted. Its energy hasn't been tested against measurement.", "The remaining notes are on the crystal's structure and ground state.", "r²SCAN puts the magnetic metals Cr, Fe and Co too low in energy beside many of their compounds, so one that has been made can seem unstable, most of all where that element is among its competing phases.", "r²SCAN can give a metal moments that are too large, or that the real one lacks, and can choose the wrong order."], "structure": {"cell": {"a": 7.077}, "sites": [["Zr", "4a", 0, 0, 0], ["Fe", "16e", 0.6264, 0.6264, 0.6264], ["In", "4c", 0.25, 0.25, 0.25]], "relaxed_in": "r²SCAN", "starting_structure": "a calculated one from the Alexandria database"}, "values": {"unscreened_plasma_energy_of_free_electrons_eV": 2.79, "lowest_plasmon_eV": 14.94, "interband_onset_eV": null, "reflectance_percent": {"450 nm": 49, "550 nm": 55, "633 nm": 58, "650 nm": 57}, "permittivity_at_633_nm": {"ε1": 0.68, "ε2": 28}, "dip_in_reflectance": {"wavelength_nm": 740, "reflectance_percent": 52}, "interband_ε2": {"0.5 eV": 112, "0.75 eV": 75, "1 eV": 34, "1.25 eV": 28, "1.5 eV": 23, "2 eV": 28, "3 eV": 15, "5 eV": 8.9}, "colour_CIELAB": {"L*": 80, "a*": 3, "b*": 7, "C*": 7}, "sunlight_absorbed_by_an_opaque_piece_percent": 41, "daylight_through_a_10_nm_film_percent": 23, "absorption_of_a_small_sphere_in_water_um2_per_um3": {"400 to 700 nm": 15, "700 to 1350 nm": 5.4}, "mean_interband_ε2_from_800_to_2500_nm": 51}, "ground_state": {"method": "r²SCAN", "program": "dft", "energy_above_hull_meV_per_atom": 43, "magnetic_order": "ferrimagnetic"}, "notes_on_the_results": {"notes": ["The mean ε₁ first rises through zero at 0.28 eV, but with an ε₂ of 134 that is too damped to count as a plasmon. The lowest zero that is sharp, or has little loss, is the plasmon at 14.94 eV.", "The mean ε₂ of the transitions between bands is already over 1 at 0.3 eV, the lowest energy that is looked at, so no onset is given. A clear window, in which it stays under 1 just above the plasmon, is looked for only where the plasmon lies under 5 eV.", "The absorption of a small sphere of it in water has no strong, clear peak between 0.5 and 5 eV, but rises to 60 μm² per μm³ by 5 eV. The sphere's plasmon needs ε₁ near −3.5 and a small ε₂."]}, "run_times": {"this_property": ["r²SCAN single point with independent-particle optics (6 atoms, 1,024 k-points, 102 bands, k·p interpolation between the k-points, spin-polarised): 88 s on 4 vCPUs (AMD EPYC)."]}}